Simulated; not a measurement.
{"series": "Scattering at the faces of Ru (hcp), with half of a further layer, on random sites", "what_changes": "the face", "about": "These values are gathered from the members' own records, and the series may have further members that aren't given here. A pair of members is compared in the methods that have both. The methods disagree on it if two put it in opposite orders, each by more than any stated margin, and it's otherwise too close to tell if one is within that margin. Signs are counted likewise. A percentage is null where the mean size is within the margin. Agreement between methods doesn't show that they're right.", "quantities": [{"quantity": "drift_lost", "methods_and_checks": ["Plane-wave PAW DFT in the DFT code gave the probabilities with which the face reflects each Bloch state at the Fermi level of a half-infinite crystal into each other one. Boltzmann's equation then gave what that costs a current along the face, with the crystal's own band velocities and one mean free path for all states. Nothing is fitted. Structures were relaxed in r²SCAN (with rVV10 under a sheet), in cells about 1 nm wide, but for steps and ordered layers. A learned potential first relaxed any defects and roughness, and annealed or melted any cover that was laid at random, which may have ordered. All methods share those structures. Faces and their endings were chosen by their geometry, and not by their energies. drift_lost is 0 for a face that keeps every electron's velocity along it, and 1 for a diffuse one, and it passes 1 where electrons are turned back. One minus it is the specularity that gives a thick film the same resistivity under Fuchs' boundary condition on this crystal's own Fermi surface. That isn't the one that the free-electron formula would fit, nor the share that keeps its wavevector. The added resistivity times the thickness is for one such face on a film that is much thicker than the mean free path, and doesn't depend on that path. Both are means over the current's directions in the face, unless one is named. A point defect's cross-section is the rise in drift_lost over the flat bare face's, times the area for each defect. The atoms are frozen. Left out are roughness on scales beyond the cell, any conduction by surface states or by a covering layer itself, collisions while an electron lingers at the face, and a thin film's own quantised bands. This method missed its lab check. The main method differed from 14 measured rises in resistivity of thin single-crystal films, of 6 elemental metals, by a factor of 1.8 on average (all too low), with a guessed roughness or cover and the other face diffuse. In the one magnet it was over fourfold too low. It differed from 12 measured effects of covering or roughening a face by a factor of 2.0 on average, and on differences between one metal's covers did hardly better than predicting none. Nearly all of those measurements are from one laboratory. No compound has a firm check. Earlier calculations of scattering at faces missed too. For adsorbates in eight small cells, a cutoff of 570 eV, a thicker slab and a denser self-consistent mesh each moved drift_lost by at most 1.5%, four times the summed k-points by at most 3% (but one bare face's by 7%), and a deeper and finer relaxation by at most 6%. Cells 1.5 times as wide moved it by at most 3% for four rough faces and by +13% for an oxidised one, and raised four lone adsorbates' cross-sections by 0 to 23%. A smearing of 0.2 eV can itself change a face's reflections. Quantum wave packets, in tight-binding models fitted to DFT, were run on wide unrelaxed films 4 to 10 nm thick, with a lifetime of 15 fs. Their rise over the bulk's resistivity was the following multiple of this model's for the same finite film: 1.07 to 1.4 for rough Cu(111) and Cu(100), 1.4 to 1.6 for rough Rh(111), 1.6 to 2.4 for rough Mo(100), 0.8 to 0.9 for flat Cu(111), 1.2 to 1.3 for flat Rh(111), and 1.6 to 1.9 for flat Mo(100). On flat Cu(100) they gave a rise of 2 to 4%, where this model gives under 0.5%."], "members": [{"member": "Ru(0001)", "note": "A whole layer of the conductor is 2.13 Å thick.", "r²SCAN": 0.782, "PBEsol": 0.788, "LAK": 0.771}, {"member": "Ru(10-10), ending in Ru that lies 0.78 Å above the next layer", "note": "A whole layer of the conductor is 2.34 Å thick. Its two samples' drift_lost differs by 0.06.", "r²SCAN": 0.833, "PBEsol": 0.831, "LAK": 0.829}, {"member": "Ru(10-11), ending in Ru that lies 0.34 Å above the next layer", "note": "A whole layer of the conductor is 2.05 Å thick.", "r²SCAN": 0.88, "PBEsol": 0.882, "LAK": 0.883}, {"member": "Ru(11-20)", "note": "A whole layer of the conductor is 1.35 Å thick.", "r²SCAN": 0.809, "PBEsol": 0.8, "LAK": 0.811}], "agreement": {"margin": 0.02, "all methods": {"on_each_member's_sign": {"agree": 4, "disagree": 0}, "on_each_pair's_order": {"agree": 4, "disagree": 0, "too_close_to_tell": 2}}, "PBEsol against r²SCAN": {"on_each_member's_sign": {"agree": 4, "disagree": 0}, "on_each_pair's_order": {"agree": 5, "disagree": 0, "too_close_to_tell": 1}, "mean_difference": -0.00075, "mean_absolute_difference_as_percent_of_the_mean_size": 0.6, "mean_absolute_difference_in_changes_between_members_as_percent_of_their_mean_size": 15.4}, "LAK against r²SCAN": {"on_each_member's_sign": {"agree": 4, "disagree": 0}, "on_each_pair's_order": {"agree": 5, "disagree": 0, "too_close_to_tell": 1}, "mean_difference": -0.0025, "mean_absolute_difference_as_percent_of_the_mean_size": 0.6, "mean_absolute_difference_in_changes_between_members_as_percent_of_their_mean_size": 15.1}}}, {"quantity": "one face's added resistivity times the film's thickness, in µΩ cm nm", "methods_and_checks": ["Plane-wave PAW DFT in the DFT code gave the probabilities with which the face reflects each Bloch state at the Fermi level of a half-infinite crystal into each other one. Boltzmann's equation then gave what that costs a current along the face, with the crystal's own band velocities and one mean free path for all states. Nothing is fitted. Structures were relaxed in r²SCAN (with rVV10 under a sheet), in cells about 1 nm wide, but for steps and ordered layers. A learned potential first relaxed any defects and roughness, and annealed or melted any cover that was laid at random, which may have ordered. All methods share those structures. Faces and their endings were chosen by their geometry, and not by their energies. drift_lost is 0 for a face that keeps every electron's velocity along it, and 1 for a diffuse one, and it passes 1 where electrons are turned back. One minus it is the specularity that gives a thick film the same resistivity under Fuchs' boundary condition on this crystal's own Fermi surface. That isn't the one that the free-electron formula would fit, nor the share that keeps its wavevector. The added resistivity times the thickness is for one such face on a film that is much thicker than the mean free path, and doesn't depend on that path. Both are means over the current's directions in the face, unless one is named. A point defect's cross-section is the rise in drift_lost over the flat bare face's, times the area for each defect. The atoms are frozen. Left out are roughness on scales beyond the cell, any conduction by surface states or by a covering layer itself, collisions while an electron lingers at the face, and a thin film's own quantised bands. This method missed its lab check. The main method differed from 14 measured rises in resistivity of thin single-crystal films, of 6 elemental metals, by a factor of 1.8 on average (all too low), with a guessed roughness or cover and the other face diffuse. In the one magnet it was over fourfold too low. It differed from 12 measured effects of covering or roughening a face by a factor of 2.0 on average, and on differences between one metal's covers did hardly better than predicting none. Nearly all of those measurements are from one laboratory. No compound has a firm check. Earlier calculations of scattering at faces missed too. For adsorbates in eight small cells, a cutoff of 570 eV, a thicker slab and a denser self-consistent mesh each moved drift_lost by at most 1.5%, four times the summed k-points by at most 3% (but one bare face's by 7%), and a deeper and finer relaxation by at most 6%. Cells 1.5 times as wide moved it by at most 3% for four rough faces and by +13% for an oxidised one, and raised four lone adsorbates' cross-sections by 0 to 23%. A smearing of 0.2 eV can itself change a face's reflections. Quantum wave packets, in tight-binding models fitted to DFT, were run on wide unrelaxed films 4 to 10 nm thick, with a lifetime of 15 fs. Their rise over the bulk's resistivity was the following multiple of this model's for the same finite film: 1.07 to 1.4 for rough Cu(111) and Cu(100), 1.4 to 1.6 for rough Rh(111), 1.6 to 2.4 for rough Mo(100), 0.8 to 0.9 for flat Cu(111), 1.2 to 1.3 for flat Rh(111), and 1.6 to 1.9 for flat Mo(100). On flat Cu(100) they gave a rise of 2 to 4%, where this model gives under 0.5%."], "members": [{"member": "Ru(0001)", "note": "A whole layer of the conductor is 2.13 Å thick.", "r²SCAN": 5.6, "PBEsol": 5.66, "LAK": 5.53}, {"member": "Ru(10-10), ending in Ru that lies 0.78 Å above the next layer", "note": "A whole layer of the conductor is 2.34 Å thick. Its two samples' drift_lost differs by 0.06.", "r²SCAN": 5.63, "PBEsol": 5.63, "LAK": 5.61}, {"member": "Ru(10-11), ending in Ru that lies 0.34 Å above the next layer", "note": "A whole layer of the conductor is 2.05 Å thick.", "r²SCAN": 7.93, "PBEsol": 7.99, "LAK": 7.94}, {"member": "Ru(11-20)", "note": "A whole layer of the conductor is 1.35 Å thick.", "r²SCAN": 6.23, "PBEsol": 6.19, "LAK": 6.23}], "agreement": {"margin": 0.3, "all methods": {"on_each_member's_sign": {"agree": 4, "disagree": 0}, "on_each_pair's_order": {"agree": 5, "disagree": 0, "too_close_to_tell": 1}}, "PBEsol against r²SCAN": {"on_each_member's_sign": {"agree": 4, "disagree": 0}, "on_each_pair's_order": {"agree": 5, "disagree": 0, "too_close_to_tell": 1}, "mean_difference": 0.02, "mean_absolute_difference_as_percent_of_the_mean_size": 0.6, "mean_absolute_difference_in_changes_between_members_as_percent_of_their_mean_size": 4.7}, "LAK against r²SCAN": {"on_each_member's_sign": {"agree": 4, "disagree": 0}, "on_each_pair's_order": {"agree": 5, "disagree": 0, "too_close_to_tell": 1}, "mean_difference": -0.02, "mean_absolute_difference_as_percent_of_the_mean_size": 0.4, "mean_absolute_difference_in_changes_between_members_as_percent_of_their_mean_size": 3.4}}}]}